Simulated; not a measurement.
{"formula": "YCrO4", "space_group": "P2_1/c", "property": "magnetic ordering temperature, exchange couplings and magnons", "method": {"name": "r²SCAN+U (U = 1 eV on Cr) fit to collinear orders' energies, with a classical Monte Carlo", "program": "The DFT code and UppASD 6.0.2", "known_error": "On oxides and fluorides with a U it was mostly too low, and came within a quarter of the measured ordering temperature for 7 of 9 in our first test but only 1 of 11 in a second, where it gave 0.1 to 2 times the measured one, and it was far too high for a ferromagnetic iodide."}, "notes": ["The couplings are from the energies of collinear orders, with the relaxed crystal held. 27 runs were made, in cells of up to 48 atoms. The k-meshes have 36 to 72 points.", "The Curie–Weiss temperature is much rougher than an ordering temperature, and can have the wrong sign where couplings compete.", "A coupling's neighbours are the number of such pairs that an atom of its first site has, on average.", "With the same couplings, quantum spins S would have mean-field and Curie–Weiss temperatures (S + 1)/S times as large as these classical ones.", "With a U the couplings and magnons may still be too strong. Classical spins order too low, which can hide that in the temperature.", "The remaining notes are on the crystal's structure and ground state.", "r²SCAN+U can choose the wrong magnetic order, or give one to a crystal that really has none."], "values": {"curie_temperature_K": 15, "mean_field_temperature_K": 21, "curie_weiss_temperature_K": 21, "model_keeps_the_order": true, "magnon_bandwidth_meV": 18, "spin_wave_stiffness_meV_Å2": 32, "exchange_stiffness_pJ_per_m": 0.18, "mean_spins_with_what_they_induce_μB": {"Cr": 1.0}, "chief_couplings": [{"pair": "Cr–Cr", "distance_Å": 4.05, "neighbours": 2, "J_meV": 0.82}, {"pair": "Cr–Cr", "distance_Å": 4.18, "neighbours": 2, "J_meV": 1.12}, {"pair": "Cr–Cr", "distance_Å": 4.51, "neighbours": 1, "J_meV": 0.17}, {"pair": "Cr–Cr", "distance_Å": 5.44, "neighbours": 2, "J_meV": 0.36}, {"pair": "Cr–Cr", "distance_Å": 5.52, "neighbours": 1, "J_meV": -0.06}, {"pair": "Cr–Cr", "distance_Å": 5.76, "neighbours": 2, "J_meV": 0.04}, {"pair": "Cr–Cr", "distance_Å": 5.8, "neighbours": 1, "J_meV": 0.04}, {"pair": "Cr–Cr", "distance_Å": 6.11, "neighbours": 1, "J_meV": 0.11}, {"pair": "Cr–Cr", "distance_Å": 6.54, "neighbours": 2, "J_meV": 0.18}, {"pair": "Cr–Cr", "distance_Å": 6.73, "neighbours": 2, "J_meV": 0.06}, {"pair": "Cr–Cr", "distance_Å": 6.94, "neighbours": 2, "J_meV": 0.04}, {"pair": "Cr–Cr", "distance_Å": 6.97, "neighbours": 2, "J_meV": -0.07}]}, "measured": ["Measured on YCrO4 (I41/amd): Curie temperature 9.2 K (by magnetic susceptibility)."], "structure": {"cell": {"a": 6.537, "b": 6.941, "c": 7.992, "beta": 125.89}, "sites": [["Y", "4e", 0.1909, 0.1484, 0.2778], ["Cr", "4e", 0.3117, 0.6616, 0.1992], ["O", "4e", 0.1153, 0.6489, 0.6], ["O", "4e", 0.1622, 0.0071, 0.748], ["O", "4e", 0.356, 0.6068, 0.0163], ["O", "4e", 0.3804, 0.2071, 0.1071]], "relaxed_in": "r²SCAN+U (U = 1 eV on Cr)", "starting_structure": "a guess, made by putting other elements into another crystal's structure, and relaxing or resizing it with learned potentials"}, "ground_state": {"method": "r²SCAN+U", "program": "dft", "energy_above_hull_meV_per_atom": 59, "magnetic_order": "ferromagnetic"}, "notes_on_the_results": {"notes": ["They are fitted to E = −Σ J e·e over pairs of unit vectors, so a positive J favours parallel spins. There are 16 couplings, out to 7.6 Å, which take in those of longer bonds. Of the couplings, 4 are too small to tell from none, and taken as none. The fit misses the energies by 0.02 meV per spin, where those energies span 4.6 meV per spin.", "All of one atom's couplings add up to: Cr +5.38 meV.", "In the model this order is stable against every small turn, so no spiral, canting or other order lies lower.", "The magnons are from linear spin-wave theory without anisotropy. Their stiffness is the geometric mean of three principal values that run from 21 to 47 meV Å².", "The remaining notes are on the crystal's structure and ground state.", "The crystal lies 59 meV per atom above another structure of this formula, a measured one (COD 1008143) in space group I4_1/amd.", "In our tests on oxides of tetravalent or pentavalent Cr, so narrow a gap in r²SCAN with a U was typically a quarter of HSE06's. So it may be several times too narrow, though the only one that we could set against measurement was too wide."]}, "run_times": {"this_property": ["r²SCAN+U single point, 27 runs (spin-polarised): from 12 s (24 atoms, 72 k-points) to 2.1 min (48 atoms, 36 k-points) on 16 vCPUs, summing to 21 min.", "UppASD, classical Heisenberg Monte Carlo temperature scan with the model's ground state and spin waves (4 spins and 40 couplings per cell, supercells of some thousands of spins): 19 s on 16 vCPUs (Intel Xeon).", "Together these used 5.6 vCPU-hours."]}}